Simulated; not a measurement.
{"material": "amorphous Si₆₇Al₂₆P₇ oxide", "family": "silicate glasses and oxynitrides", "design": {"base": "Si", "second": "P", "second_percent": 7, "third": "Al", "third_percent": 26, "fourth": null, "fourth_percent": 0, "nitrogen": 0}, "nominal_atomic_percent": {"Al": 8.95, "O": 65.58, "P": 2.41, "Si": 23.06}, "method": "One cell of this glass, which learned potentials quenched from the melt and DFT then relaxed. One cell's values scatter about the glass's. Springs kept the hot anions from pairing. So fast a quench leaves more disorder than a real glass has, and the composition may really crystallise or unmix. VASP then calculated the cells in r²SCAN+rVV10 at one k-point, without spin. A cell counts as relaxed if no force is over 0.15 eV/Å. A learned potential proposes how the ions follow a strain or a field, and directions in which it slides are pinned. That can leave one cell's modulus a fifth too high. The moduli are Voigt's averages, an upper bound. Neighbours are counted within 1.32 times the cation's usual distance to its three nearest anions, and their means are over the cations. The mean bond length averages each kind of bond's median. The formation energy is from the elements' crystals and molecules, whose runs had their own cutoff and k-meshes, with no correction. The electrons' responses are plain r²SCAN's. The spectrum is of independent electrons on a finer mesh, with the empty bands raised by HSE06's shift. Tauc's line is fitted where α is 30,000 to 200,000 per cm, and no gap is given where it ends well below the cells' lowest transitions. The index is at 633 nm, from ε∞ in a finite field, with that spectrum's dispersion.", "check_against_measurements": {"summary": "Against measurements on dense films and bulk glasses of oxides and oxynitrides, this method's mean error, and its root-mean-square error in a change, were: density 1% low and 5% (45 cases); Young's modulus 18% low and 21% (29 cases); index 1% high and 3% (34 cases); dielectric constant κ 3% low and 37% (76 cases); Tauc gap 13% low and 23% (31 cases, and 1 with no value). Over amorphous materials of all sorts, they were 1% high and 2% for 50 bond lengths, and 1% high and 13% for 53 coordination numbers. No formation energy or thermal conductivity was compared.", "properties": {"density": {"bar": "met", "least_change_taken_as_resolved": "12%"}, "Young's modulus": {"bar": "missed, with an error in a change of 21% (23% among films), against a bar of 11% and 64% for predicting no change", "least_change_taken_as_resolved": "26%"}, "refractive index": {"bar": "missed, with an error in a change of 4.1% among films, against a bar of 3.5% and 19% for predicting no change", "least_change_taken_as_resolved": "7%"}, "dielectric constant κ": {"bar": "missed, with an error in a change of 37% (45% among films), against a bar of 15% and 90% for predicting no change", "least_change_taken_as_resolved": "57%"}, "Tauc gap": {"bar": "missed, with an error in a change of 23%, against a bar of 9% and 39% for predicting no change", "least_change_taken_as_resolved": "26%"}, "mean bond length": {"bar": "missed, with an error in a change of 2.7% among films, against a bar of 2% and 22% for predicting no change", "least_change_taken_as_resolved": "4%"}, "mean coordination number": {"bar": "missed, with an error in a change of 13% (15% among films), against a bar of 10% and 69% for predicting no change", "least_change_taken_as_resolved": "17%"}}}, "atoms_in_the_cell": {"Al": 10, "O": 68, "P": 2, "Si": 24}, "density_g_per_cm3": 2.325, "youngs_modulus_gpa": 72.735, "mean_coordination": 4.028, "mean_bond_length_angstrom": 1.651, "formation_energy_ev_per_atom": -2.974, "static_dielectric_constant": 4.497, "refractive_index": 1.49, "tauc_gap_ev": 6.882, "bulk_modulus_gpa": 47.021, "shear_modulus_gpa": 29.277, "electronic_dielectric_constant": 2.195, "hse06_gap_between_levels_at_gamma_ev": 6.281, "failures": [], "structure_from_the_learned_potential": {"cubic_cell_side_angstrom": 11.432, "positions_angstrom": {"Al": [[10.536, 10.458, 2.717], [4.258, 10.337, 5.326], [0.079, 3.986, 5.296], [7.125, 9.976, 4.067], [1.102, 7.297, 0.566], [5.42, 8.865, 10.654], [9.511, 8.151, 4.165], [2.603, 2.557, 11.157], [8.59, 9.283, 10.431], [9.267, 11.374, 5.401]], "O": [[4.279, 2.917, 11.271], [6.095, 6.338, 5.027], [7.283, 3.812, 4.56], [10.297, 5.448, 7.399], [6.705, 10.589, 7.876], [7.73, 8.371, 4.592], [3.497, 9.563, 6.642], [7.089, 1.614, 7.314], [9.612, 9.726, 9.133], [0.557, 2.941, 6.552], [5.518, 9.155, 4.738], [3.429, 5.597, 10.032], [3.308, 10.815, 3.979], [6.974, 10.642, 2.546], [3.142, 5.586, 5.826], [8.887, 2.094, 0.47], [5.388, 6.54, 8.669], [2.658, 7.87, 8.415], [6.458, 0.968, 0.646], [7.493, 11.034, 5.48], [0.225, 7.689, 7.561], [0.133, 0.096, 9.027], [5.096, 0.281, 6.008], [11.299, 2.626, 1.361], [0.6, 5.785, 5.444], [9.782, 7.295, 5.666], [6.663, 3.468, 0.884], [11.199, 8.085, 3.67], [5.49, 9.986, 0.458], [0.572, 3.454, 3.754], [10.101, 11.033, 6.841], [0.856, 10.289, 3.465], [1.731, 8.401, 1.808], [2.486, 10.416, 9.017], [4.788, 9.255, 8.931], [2.133, 1.003, 10.591], [8.933, 3.284, 8.018], [1.682, 1.22, 2.784], [9.173, 3.104, 2.86], [4.42, 4.842, 1.631], [9.684, 4.019, 5.422], [2.179, 7.786, 4.419], [5.269, 4.114, 6.157], [6.999, 8.724, 9.679], [2.258, 3.388, 1.575], [2.049, 5.88, 0.81], [2.168, 1.297, 7.871], [10.907, 6.901, 1.133], [3.33, 4.075, 7.986], [9.502, 10.097, 4.132], [5.725, 5.101, 10.711], [1.743, 3.605, 10.109], [7.68, 5.173, 6.717], [1.475, 0.725, 5.36], [10.102, 0.635, 2.401], [2.437, 5.383, 3.367], [9.022, 1.603, 4.973], [0.876, 7.705, 10.313], [6.5, 8.143, 6.965], [8.075, 10.48, 0.108], [4.756, 7.344, 11.016], [3.014, 2.832, 5.777], [1.289, 5.67, 8.583], [8.93, 7.655, 2.509], [8.945, 7.878, 11.415], [10.385, 9.359, 1.38], [9.085, 0.839, 8.921], [7.241, 2.386, 9.905]], "P": [[4.862, 6.179, 9.993], [9.781, 7.911, 1.261]], "Si": [[10.116, 11.091, 8.457], [6.314, 9.081, 8.241], [2.141, 6.193, 4.727], [8.075, 2.012, 8.574], [1.218, 8.57, 3.295], [7.318, 2.203, 0.099], [1.046, 2.671, 2.455], [6.556, 4.863, 5.588], [6.767, 10.843, 0.955], [8.705, 3.035, 4.384], [6.524, 0.242, 6.68], [5.228, 4.049, 0.442], [3.269, 9.319, 8.18], [10.929, 6.688, 6.544], [2.403, 4.674, 9.167], [6.399, 7.88, 5.381], [2.816, 4.985, 1.833], [3.689, 4.158, 6.432], [1.8, 1.923, 6.437], [1.904, 0.106, 3.927], [1.214, 7.275, 8.826], [1.704, 0.401, 9.169], [9.097, 4.477, 6.989], [9.827, 2.069, 1.761]]}}, "structure_relaxed_by_dft": {"cubic_cell_side_angstrom": 11.435, "positions_angstrom": {"Al": [[10.531, 10.465, 2.716], [4.265, 10.339, 5.319], [0.071, 3.992, 5.292], [7.158, 9.979, 4.068], [1.106, 7.296, 0.562], [5.424, 8.88, 10.64], [9.51, 8.142, 4.169], [2.604, 2.56, 11.177], [8.586, 9.28, 10.432], [9.271, 11.38, 5.402]], "O": [[4.28, 2.931, 11.274], [6.091, 6.333, 5.016], [7.282, 3.807, 4.566], [10.305, 5.445, 7.402], [6.71, 10.581, 7.864], [7.736, 8.364, 4.585], [3.504, 9.567, 6.637], [7.087, 1.61, 7.32], [9.615, 9.722, 9.141], [0.543, 2.945, 6.552], [5.53, 9.166, 4.74], [3.434, 5.612, 10.03], [3.299, 10.808, 3.98], [6.975, 10.641, 2.546], [3.136, 5.584, 5.83], [8.889, 2.091, 0.475], [5.398, 6.535, 8.674], [2.663, 7.876, 8.414], [6.464, 0.977, 0.651], [7.5, 11.045, 5.475], [0.229, 7.694, 7.557], [0.134, 0.083, 9.031], [5.095, 0.281, 6.002], [11.306, 2.634, 1.361], [0.595, 5.787, 5.443], [9.773, 7.286, 5.67], [6.672, 3.477, 0.887], [11.2, 8.08, 3.692], [5.486, 9.999, 0.446], [0.581, 3.44, 3.765], [10.1, 11.029, 6.843], [0.843, 10.29, 3.469], [1.717, 8.391, 1.818], [2.503, 10.426, 9.019], [4.797, 9.251, 8.921], [2.125, 1.011, 10.599], [8.937, 3.277, 8.01], [1.686, 1.213, 2.777], [9.182, 3.115, 2.864], [4.422, 4.848, 1.642], [9.683, 4.028, 5.421], [2.182, 7.796, 4.433], [5.266, 4.113, 6.167], [7.004, 8.728, 9.677], [2.263, 3.387, 1.576], [2.049, 5.878, 0.808], [2.16, 1.298, 7.873], [10.911, 6.905, 1.122], [3.328, 4.07, 7.994], [9.484, 10.095, 4.127], [5.72, 5.118, 10.728], [1.753, 3.615, 10.132], [7.681, 5.178, 6.719], [1.46, 0.725, 5.359], [10.112, 0.644, 2.411], [2.429, 5.387, 3.369], [9.037, 1.609, 4.98], [0.881, 7.715, 10.315], [6.515, 8.131, 6.958], [8.069, 10.478, 0.104], [4.758, 7.36, 11.005], [3.006, 2.829, 5.779], [1.299, 5.676, 8.583], [8.943, 7.643, 2.509], [8.944, 7.88, 11.424], [10.38, 9.358, 1.387], [9.083, 0.832, 8.922], [7.244, 2.392, 9.907]], "P": [[4.865, 6.187, 9.997], [9.786, 7.912, 1.262]], "Si": [[10.118, 11.089, 8.461], [6.324, 9.071, 8.23], [2.137, 6.198, 4.731], [8.077, 2.011, 8.575], [1.212, 8.571, 3.307], [7.322, 2.211, 0.097], [1.052, 2.669, 2.458], [6.552, 4.862, 5.594], [6.764, 10.85, 0.956], [8.71, 3.042, 4.389], [6.525, 0.241, 6.676], [5.232, 4.057, 0.45], [3.276, 9.325, 8.176], [10.93, 6.689, 6.546], [2.407, 4.676, 9.175], [6.402, 7.878, 5.37], [2.815, 4.986, 1.836], [3.685, 4.156, 6.439], [1.786, 1.925, 6.439], [1.895, 0.101, 3.927], [1.218, 7.28, 8.824], [1.705, 0.402, 9.175], [9.099, 4.481, 6.993], [9.833, 2.078, 1.763]]}}, "run_times": ["melt and quench on the learned potential PET-MAD-S 1.6 (with VASP's single points, to correct its pressure), 6 runs (96 to 104 atoms): 3,617 to 6,922 s each on 4 vCPUs (AMD EPYC, Intel Xeon).", "r²SCAN+rVV10 relaxation in VASP, 6 runs (96 to 104 atoms): 229 to 660 s each on 16 vCPUs (AMD EPYC, Intel Xeon).", "r²SCAN response to a field in VASP, 4 runs (96 to 104 atoms): 761 to 1,685 s each on 16 vCPUs (AMD EPYC, Intel Xeon).", "r²SCAN response to a field in VASP (again, by damped steps, as the Born charges had missed their sum rule), 3 runs (96 to 104 atoms): 2,138 to 2,896 s each on 16 vCPUs (AMD EPYC).", "r²SCAN+rVV10 force constants in VASP, 4 runs (96 to 104 atoms): 626 to 1,031 s each on 16 vCPUs (AMD EPYC).", "r²SCAN+rVV10 elastic constants in VASP, 6 runs (96 to 104 atoms): 769 to 1,516 s each on 16 vCPUs (AMD EPYC, Intel Xeon).", "HSE06 levels in VASP, 4 runs (96 to 104 atoms): 146 to 167 s each on 16 vCPUs (AMD EPYC).", "r²SCAN optical spectrum in VASP, 4 runs (96 to 104 atoms): 563 to 751 s each on 16 vCPUs (AMD EPYC)."]}